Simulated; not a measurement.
{"formula": "K2SiO3", "space_group": "P2_1/c", "property": "refractive index and optical absorption", "method": {"name": "r²SCAN by independent particles, moved to HSE06's gap, without excitons, local fields, phonons or spin–orbit coupling", "program": "dft", "known_error": "In our tests on 54 crystals with direct gaps over 1.2 eV, it missed the refractive index measured below the gap by 3% on average, while Abbe numbers were about a quarter too high, and absorption near the edge was often only half the measured."}, "notes": ["The remaining notes are on the crystal's structure and ground state.", "The gap in r²SCAN is typically 20 to 30% too narrow, by our tests."], "caution": "The crystal's structure or ground state is in some doubt; see the notes after the results.", "structure": {"cell": {"a": 6.264, "b": 12.772, "c": 15.737, "beta": 107.32}, "sites": [["K", "4e", 0.022, 0.1144, 0.4186], ["K", "4e", 0.1102, 0.1177, 0.8604], ["K", "4e", 0.1147, 0.6978, 0.3007], ["K", "4e", 0.2723, 0.5846, 0.5284], ["K", "4e", 0.3442, 0.5048, 0.7795], ["K", "4e", 0.4232, 0.6428, 0.9978], ["Si", "4e", 0.1724, 0.1187, 0.6359], ["Si", "4e", 0.2728, 0.1515, 0.102], ["Si", "4e", 0.4688, 0.2461, 0.2863], ["O", "4e", 0.0628, 0.5848, 0.8519], ["O", "4e", 0.101, 0.063, 0.114], ["O", "4e", 0.1317, 0.235, 0.5837], ["O", "4e", 0.2771, 0.7312, 0.6573], ["O", "4e", 0.2851, 0.0399, 0.5824], ["O", "4e", 0.3066, 0.1958, 0.3373], ["O", "4e", 0.3501, 0.143, 0.7371], ["O", "4e", 0.3932, 0.1306, 0.0276], ["O", "4e", 0.47, 0.17, 0.1997]], "relaxed_in": "r²SCAN", "starting_structure": "a measured one from the Crystallography Open Database"}, "values": {"refractive_index_at_long_wavelengths": 1.54, "electronic_permittivity": 2.37, "refractive_index_at_589_nm": 1.55, "refractive_index_at_589_nm_by_polarisation": {"at 35° from c": 1.55, "along b": 1.55, "at 17° from a": 1.56}, "birefringence_at_long_wavelengths": 0.012, "birefringence_at_589_nm": 0.012, "abbe_number": 64, "onset_of_direct_absorption_at_1_per_μm_eV": 6.3, "onset_above_band_gap_eV": 0.75, "onset_of_direct_absorption_at_10_per_μm_eV": 7.4, "direct_absorption_at_589_nm_per_μm": 0, "efficiency_of_an_ideal_solar_cell_0.5_μm_thick_by_direct_absorption_percent": 0.0}, "measured": ["Measured on K2SiO3 (phase not stated): refractive index 1.521 (at 589 nm, middle principal value, 298 K).", "Measured on K2SiO3 (phase not stated): refractive index 1.52 (at 589 nm, least principal value, 298 K)."], "ground_state": {"method": "r²SCAN", "program": "dft", "energy_above_hull_meV_per_atom": 5, "magnetic_order": "none"}, "notes_on_the_results": {"notes": ["Every transition is moved up by 1.02 eV, which makes the least direct gap 5.56 eV, as in HSE06. That is also its band gap, to within 0.02 eV.", "The transition across r²SCAN's least direct gap, at Γ, is weak: its Kane energy 2|p|²/m is 0.16 eV, as a mean over polarisations. That is summed over the 3 transitions within about 0.03 eV of the lowest. The first transition at that point whose mean Kane energy is 1 eV or more lies 1.50 eV higher.", "Direct absorption that is under 1 per μm, but can still matter in a thick piece, begins at the least direct gap of 5.56 eV.", "Some polarisation reaches 1 per μm at 5.99 eV, and at 6.38 eV all of them do, a spread of 0.39 eV. The first polarisation lies at 21° from a and the last at 34° from c, 85° apart.", "Up to 13 eV, the mean ε₂, smoothed by 0.1 eV, has peaks of 1.9 at 9.3 eV, 2.1 at 10.0 eV and 2.0 at 10.6 eV.", "The onsets share the error of HSE06's gap. In our tests on crystals other than halides to which it gave 4 to 6 eV, HSE06 missed 14 measured band gaps by 0.4 eV on average, nearly always too narrow, and 28 edges of absorption by as much, either way.", "The remaining notes are on the crystal's structure and ground state.", "The crystal lies 5 meV per atom above another structure of this formula, one built by analogy with a form of K₂CoO₃, in space group Cmce."]}, "run_times": {"this_property": ["HSE06 single point with band energies (72 atoms, 4 k-points, bands at 6 k-points): 39 s on 32 vCPUs (AMD EPYC).", "r²SCAN single point with independent-particle optics (72 atoms, 16 k-points, 8-point k-mesh for the optics, 481 bands, k·p interpolation between the k-points): 61 s on 16 vCPUs (AMD EPYC).", "r²SCAN single point with independent-particle optics (72 atoms, 16 k-points, 1 k-point for the optics, 146 empty bands): 1.8 min on 16 vCPUs (Intel Xeon).", "Together these used 66 vCPU-minutes."]}}